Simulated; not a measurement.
{"formula": "Zr15N16", "space_group": "P-1", "property": "orbital make-up of the electronic states", "method": {"name": "r²SCAN, with Löwdin's projections of the states", "program": "our DFT code", "known_error": "In our tests on 61 crystals, our DFT code and VASP agreed within 0.05 eV on a centre and 1 point on a share nine times in ten, but another choice of orbitals often changes a share by 10 to 60% of itself, and typically moves a centre by 0.1 eV, or by 0.3 for an early metal's d and 0.7 for a metal's p."}, "notes": ["Our DFT code projects the states on free atoms' orbitals, made orthogonal by Löwdin's method, and our own script averages over energy, so counts and shares are approximate.", "A shell's centre is the mean energy of the middle 80% of its filled states, over all its element's atoms, and its marks are the means around their 10% and 90% points. Its count includes its share of the bonds, so a formally empty shell has one too.", "What a shell has below the lowest energy that is counted, as in the 2s bands of N, O and F, is left out, so its count can be short.", "Energies are from the Fermi level, and states are counted down to −12 eV. A shell may have gaps between its marks, so its centre is a mean and needn't be a level. Weight in a distant band can pull a mark far out, and the centre too.", "Densities of states are of both spins, and are converged to about 5%, except beside narrow peaks and in dips. Those at the Fermi level are averaged over about 0.1 eV, so beside a steep edge they take in its tail.", "The rest of the states lies in shells that aren't named, such as most elements' outer s, or in no orbital, as between the atoms. Most metals' empty p shells aren't projected on, so their neighbours' counts and shares take in part of that weight."], "values": {"filled_shells": {"Zr 4d": {"electrons_per_atom": 2.4, "centre_eV": -4.3, "lower_mark_eV": -6.5, "upper_mark_eV": -0.6}, "N 2p": {"electrons_per_atom": 4.1, "centre_eV": -4.98, "lower_mark_eV": -6.5, "upper_mark_eV": -3.2}}, "states_at_the_fermi_level_per_eV_per_atom": 0.29, "mean_states_per_eV_per_atom_in_ranges_from_the_fermi_level": {"−1.5 to 0 eV": 0.2, "−0.3 to 0 eV": 0.28, "0 to 0.3 eV": 0.28, "0 to 1.5 eV": 0.36}, "shares_at_the_fermi_level_percent": {"Zr 4d": 79, "N 2p": 18, "the rest": 3}, "states_at_the_fermi_level_per_eV_per_atom_of_its_element": {"Zr 4d": 0.48, "N 2p": 0.1}}, "structure": {"cell": {"a": 5.609, "b": 8.552, "c": 8.55, "alpha": 106.55, "beta": 90.06, "gamma": 102.64}, "sites": [["Zr", "1a", 0, 0, 0], ["Zr", "2i", 0.0596, 0.6796, 0.122], ["Zr", "2i", 0.1445, 0.3766, 0.2452], ["Zr", "2i", 0.1895, 0.0607, 0.3733], ["Zr", "2i", 0.2452, 0.7509, 0.5065], ["Zr", "2i", 0.3139, 0.4386, 0.6327], ["Zr", "2i", 0.3789, 0.1357, 0.7564], ["Zr", "2i", 0.4301, 0.8052, 0.8784], ["N", "1f", 0.5, 0, 0.5], ["N", "1g", 0, 0.5, 0.5], ["N", "2i", 0.0616, 0.1882, 0.6254], ["N", "2i", 0.122, 0.8764, 0.7537], ["N", "2i", 0.1725, 0.5649, 0.8702], ["N", "2i", 0.2439, 0.2438, 0], ["N", "2i", 0.3108, 0.9371, 0.1246], ["N", "2i", 0.3686, 0.6297, 0.2597], ["N", "2i", 0.4425, 0.3121, 0.3764]], "relaxed_in": "r²SCAN", "starting_structure": "a calculated one from the Open Quantum Materials Database"}, "ground_state": {"method": "r²SCAN", "program": "our DFT code", "energy_above_hull_meV_per_atom": 10, "magnetic_order": "none"}, "notes_on_the_results": {"notes": ["Within 1.5 eV of the Fermi level the density of states, per eV and atom and averaged over about 0.1 eV, is highest (0.43) at the upper end of that range. Within 1.5 eV of the Fermi level it is lowest (0.12) at the lower end of that range."]}, "run_times": {"this_property": ["Our DFT code, r²SCAN single point with density of states (31 atoms, 175 k-points, 864-point k-mesh for the density of states): 3.6 min on 16 vCPUs (AMD EPYC)."]}}